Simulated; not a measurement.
{"formula": "Ca4PdGe", "space_group": "C2/c", "property": "Bader charges", "method": {"name": "r²SCAN, with Bader's analysis of the density", "program": "our DFT code", "known_error": "In our tests on over 100 crystals, our DFT code's and VASP's mean charges of an element differed by 0.01 e in the median, and by about 0.3 e at most, in perchlorates, where our DFT code's match a calculation with all the electrons."}, "notes": ["A Bader charge is not an oxidation state: in a salt it's usually smaller, and in an alloy it also counts how the atoms share the space.", "Our own script averages the atoms' charges, and gives any maximum of the density on a bond between two like atoms of a non-metal or metalloid to those atoms.", "Electrons between the atoms, as in an electride, count as an atom's unless the density has a maximum there."], "structure": {"cell": {"a": 9.368, "b": 13.664, "c": 6.67, "beta": 124.4}, "sites": [["Ca", "8f", 0.1257, 0.1822, 0.0941], ["Ca", "8f", 0.2013, 0.4448, 0.2653], ["Pd", "4e", 0, 0.0055, 0.25], ["Ge", "4e", 0, 0.6347, 0.25]], "relaxed_in": "r²SCAN", "starting_structure": "a calculated one from the Alexandria database"}, "values": {"mean_charges_e": {"Ca": 1.24, "Pd": -2.3, "Ge": -2.65}, "mean_basin_volumes_Å3": {"Ca": 18.6, "Pd": 47.5, "Ge": 54.3}}, "ground_state": {"method": "r²SCAN", "program": "our DFT code", "energy_above_hull_meV_per_atom": 77, "magnetic_order": "none"}, "run_times": {"this_property": ["Our DFT code, r²SCAN single point with Bader charges (12 atoms, 288 k-points): 20 s on 16 vCPUs (AMD EPYC)."]}}